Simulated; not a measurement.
{"formula": "VFeRuGe", "space_group": "F-43m", "property": "magnetic moments under pressure", "method": {"name": "r²SCAN, from cells of slightly less and more volume with the shape and atoms relaxed, at 0 K", "program": "dft", "known_error": "In our tests of r²SCAN on three strongly magnetic metals, the net moment's fall with pressure was within 12% of the measured one in two of them, but three times too small in YFe₂, and in 29 crystals whose d ln m/d ln V was 1 or more, another meta-GGA found no magnetic order in half, and typically differed by a factor of two in the rest."}, "notes": ["The remaining notes are on the crystal's structure and ground state.", "r²SCAN puts the magnetic metals Cr, Fe and Co too low in energy beside many of their compounds, so one that has been made can seem unstable, most of all where that element is among its competing phases.", "r²SCAN can give a metal moments that are too large, or that the real one lacks, and can choose the wrong order."], "caution": "The crystal's structure or ground state is in some doubt; see the notes after the results.", "structure": {"cell": {"a": 5.903}, "sites": [["V", "4a", 0, 0, 0], ["Fe", "4c", 0.25, 0.25, 0.25], ["Ru", "4d", 0.75, 0.75, 0.75], ["Ge", "4b", 0.5, 0.5, 0.5]], "relaxed_in": "r²SCAN", "starting_structure": "a calculated one from the Open Quantum Materials Database"}, "values": {"log_moment_slope_with_log_volume": 2.1, "hydrostatic_bulk_modulus_GPa": 209}, "ground_state": {"method": "r²SCAN", "program": "dft", "energy_above_hull_meV_per_atom": 70, "magnetic_order": "antiferromagnetic"}, "notes_on_the_results": {"notes": ["With 2% less and more volume (steps of 0.02 in ln V), and the shape and atoms relaxed, in the same magnetic order, the pressure changes by +4.36 and −4.01 GPa, which is a bulk modulus of 209 GPa.", "The integral of the spin density's size, which is 0.71 μB per atom, changes by −4.38% when squeezed and by +4.02% when stretched, so d ln m/d ln V is 2.10.", "The remaining notes are on the crystal's structure and ground state.", "In its magnetic order, a distortion strains the crystal by up to 3.0%, which is averaged out in the structure that is given."]}, "run_times": {"this_property": ["r²SCAN relaxation in a fixed cell, 5 runs (8 atoms, 864 k-points, spin-polarised, 1 step): 18 to 29 s each on 16 vCPUs (Intel Xeon), summing to 2.0 min."]}}